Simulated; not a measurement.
{"formula": "AgCo3Pd2Se8", "space_group": "R3m", "property": "orbital make-up of the electronic states", "method": {"name": "r²SCAN, with Löwdin's projections of the states", "program": "our DFT code", "known_error": "In our tests on 61 crystals, our DFT code and VASP agreed within 0.05 eV on a centre and 1 point on a share nine times in ten, but another choice of orbitals often changes a share by 10 to 60% of itself, and typically moves a centre by 0.1 eV, or by 0.3 for an early metal's d and 0.7 for a metal's p."}, "notes": ["Our DFT code projects the states on free atoms' orbitals, made orthogonal by Löwdin's method, and our own script averages over energy, so counts and shares are approximate.", "A shell's centre is the mean energy of the middle 80% of its filled states, over all its element's atoms, and its marks are the means around their 10% and 90% points. Its count includes its share of the bonds, so a formally empty shell has one too.", "Energies are from the Fermi level, and states are counted down to −12 eV, or −17 for Se 4p. A shell may have gaps between its marks, so its centre is a mean and needn't be a level. Weight in a distant band can pull a mark far out, and the centre too.", "Densities of states are of both spins, and are converged to about 5%, except beside narrow peaks and in dips. Those at the Fermi level are averaged over about 0.1 eV, so beside a steep edge they take in its tail.", "The rest of the states lies in shells that aren't named, such as most elements' outer s, or in no orbital, as between the atoms. Most metals' empty p shells aren't projected on, so their neighbours' counts and shares take in part of that weight.", "These states are calculated without spin–orbit coupling, which would split Se 4p."], "values": {"filled_shells": {"Ag 4d": {"electrons_per_atom": 9.7, "centre_eV": -4.52, "lower_mark_eV": -5.8, "upper_mark_eV": -2.7}, "Co 3d": {"electrons_per_atom": 7.7, "centre_eV": -1.79, "lower_mark_eV": -4.0, "upper_mark_eV": -0.8}, "Pd 4d": {"electrons_per_atom": 9.0, "centre_eV": -3.18, "lower_mark_eV": -5.4, "upper_mark_eV": -1.3}, "Se 4p": {"electrons_per_atom": 4.4, "centre_eV": -3.79, "lower_mark_eV": -6.1, "upper_mark_eV": -1.0}}, "states_at_the_fermi_level_per_eV_per_atom": 0.46, "mean_states_per_eV_per_atom_in_ranges_from_the_fermi_level": {"−1.5 to 0 eV": 0.96, "−0.3 to 0 eV": 0.48, "0 to 0.3 eV": 0.33, "0 to 1.5 eV": 0.47}, "shares_at_the_fermi_level_percent": {"Se 4p": 55, "Co 3d": 23, "Pd 4d": 14, "Ag 4d": 2, "the rest": 5}, "states_at_the_fermi_level_per_eV_per_atom_of_its_element": {"Ag 4d": 0.15, "Co 3d": 0.5, "Pd 4d": 0.46, "Se 4p": 0.45}}, "structure": {"cell": {"a": 7.116, "c": 18.461}, "sites": [["Ag", "3a", 0, 0, 0], ["Co", "9b", 0.1667, 0.8333, 0.4658], ["Pd", "3a", 0, 0, 0.2612], ["Pd", "3a", 0, 0, 0.6328], ["Se", "3a", 0, 0, 0.3971], ["Se", "3a", 0, 0, 0.8643], ["Se", "9b", 0.148, 0.852, 0.7272], ["Se", "9b", 0.1823, 0.8177, 0.2062]], "relaxed_in": "r²SCAN", "starting_structure": "a calculated one from the Alexandria database"}, "ground_state": {"method": "r²SCAN", "program": "our DFT code", "energy_above_hull_meV_per_atom": 14, "magnetic_order": "none"}, "notes_on_the_results": {"notes": ["Within 1.5 eV of the Fermi level the density of states, per eV and atom and averaged over about 0.1 eV, is highest (1.90) at −1.25 eV. It stays above half of that from −1.48 to −0.83 eV. Within 1.5 eV of the Fermi level it is lowest (0.21) at +0.40 eV."]}, "run_times": {"this_property": ["Our DFT code, r²SCAN single point with density of states (14 atoms, 6×6×6 k-mesh, 11×11×11 k-mesh for the density of states): 65 s on 16 vCPUs (AMD EPYC)."]}}